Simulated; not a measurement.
{"material": "amorphous Ge₀.₈Sc₀.₂O₁.₉ on GaN", "family": "amorphous insulators on GaN and silicon carbide", "design": {"channel": "GaN", "host": "Ge", "guest": "Sc", "share": 0.2, "nitrogen": 0}, "what": "one cell of amorphous Ge₀.₈Sc₀.₂O₁.₉", "formula": "Sc8Ge32O76", "method": "Quenched from the melt with the learned potential PET-MAD, which also gave the vibrations, and relaxed with its cell in r²SCAN (our DFT code). The gap with vibrations is from one snapshot, so its difference from the gap at rest is noisy. A gap is at Γ. It passes over one filled level for every 20 anions, and up to as many empty ones that are spread over fewer than ten atoms. The optical permittivity is from r²SCAN in VASP.", "check_against_measurements": {"summary": "Barriers for holes were compared with 18 photoemission values from three groups, mostly of simple oxides on GaN. A change of insulator within one group's values was 0.63 eV off, against 1.03 eV for predicting no change, but among the metal oxides alone it was hardly better than predicting no change. Barriers for electrons failed the same check (1.6 eV off, no better than no change), and oxynitrides, the interface's own dipole and the other properties are unchecked.", "properties": {"barrier for holes": {"bar": "missed, with an error in a change of 0.63 eV, where 0.5 was allowed and predicting no change gives 1.03", "least_change_taken_as_resolved": "0.65 eV"}}, "failed": {"barrier for electrons": "an error in a change of 1.63 eV, against a bar of 0.50 and 1.60 for predicting no change"}}, "known_limit": "Against 12 measured cases on GaN and SiC, ten of this method's conduction edges were within about 0.8 eV, as often high as low. MgO's was about 3 eV too low, and that of an oxide of Al and Ti 1.5 eV too high. So a change in the barrier for electrons between insulators was no better than predicting none.", "caveats": ["By our own rule, a cell is partly crystallised if its cations' strongest Bragg peak is over half a perfect crystal's. Glassy ones have 0.15 to 0.4 of it, and some lie between.", "The hybrid's gaps of these glasses can miss those of real films by about 2 eV either way. Silica's is 9.9 eV against a measured 8.9 (Afanas'ev and Stesmans, 2000), and MgO's barriers on GaN are 2.3 eV for holes and 0.1 for electrons, against a measured 1.2 and 2.8 (Supardan and colleagues, 2019)."], "quench_ps": 14.7, "partly_crystallised": false, "density_g_cm3": 3.489, "optical_permittivity_zz": 2.694, "gap_ev": {"r2scan": 3.499, "hse06": 4.621, "dielectric_dependent_pbe0": 6.607, "dielectric_dependent_pbe0_with_vibrations": 6.295}, "cations": {"Ge": {"anions_around": 4.031, "median_bond_angstrom": 1.756}, "Sc": {"anions_around": 5.375, "median_bond_angstrom": 2.133}}, "largest_force_left_ev_angstrom": 0.058, "structure_from_learned_potential": {"lattice_angstrom": [[12.388, 0.0, 0.0], [0.0, 12.388, 0.0], [0.0, 0.0, 12.388]], "sites_fractional": [["O", 0.3611, 0.7958, 0.6475], ["O", 0.0528, 0.1518, 0.7002], ["O", 0.5157, 0.7285, 0.164], ["O", 0.6123, 0.0219, 0.6333], ["Ge", 0.3513, 0.1626, 0.7359], ["Ge", 0.6789, 0.1229, 0.1432], ["Ge", 0.0583, 0.172, 0.5612], ["Ge", 0.2312, 0.1148, 0.3668], ["O", 0.6659, 0.3239, 0.82], ["O", 0.465, 0.6821, 0.9071], ["O", 0.4678, 0.9145, 0.4737], ["Ge", 0.8402, 0.9601, 0.0577], ["O", 0.8065, 0.7219, 0.3695], ["O", 0.3816, 0.5425, 0.2467], ["Ge", 0.7918, 0.3881, 0.8143], ["Sc", 0.6412, 0.5916, 0.672], ["Ge", 0.429, 0.5575, 0.9634], ["O", 0.884, 0.9561, 0.3545], ["O", 0.9804, 0.5564, 0.6726], ["Ge", 0.0726, 0.4714, 0.1668], ["O", 0.3625, 0.0842, 0.3437], ["Ge", 0.2529, 0.2782, 0.1709], ["O", 0.1994, 0.9202, 0.5746], ["Ge", 0.1077, 0.9493, 0.4728], ["O", 0.2987, 0.7535, 0.2121], ["O", 0.5033, 0.499, 0.0654], ["Ge", 0.4608, 0.4418, 0.1889], ["O", 0.9733, 0.1711, 0.3212], ["O", 0.1045, 0.6079, 0.8546], ["O", 0.2672, 0.2595, 0.6738], ["O", 0.8609, 0.4688, 0.4693], ["O", 0.4521, 0.697, 0.3836], ["O", 0.7976, 0.1044, 0.5219], ["Ge", 0.8644, 0.9869, 0.4921], ["O", 0.5159, 0.8339, 0.7731], ["O", 0.2241, 0.7304, 0.4505], ["O", 0.4499, 0.46, 0.8621], ["O", 0.7512, 0.067, 0.0318], ["O", 0.1548, 0.5767, 0.2178], ["Ge", 0.7023, 0.3683, 0.2204], ["Ge", 0.2349, 0.7831, 0.5847], ["Ge", 0.6307, 0.7887, 0.8564], ["O", 0.2759, 0.7493, 0.8356], ["Sc", 0.8558, 0.5597, 0.0463], ["O", 0.7777, 0.8628, 0.1448], ["O", 0.8817, 0.282, 0.7855], ["O", 0.1438, 0.6994, 0.6481], ["O", 0.3771, 0.0522, 0.6605], ["Ge", 0.6557, 0.1197, 0.5449], ["O", 0.6235, 0.7479, 0.5194], ["Ge", 0.4267, 0.4911, 0.7288], ["Ge", 0.8989, 0.0717, 0.2645], ["Sc", 0.8794, 0.5569, 0.3159], ["O", 0.0265, 0.8335, 0.4625], ["O", 0.1983, 0.2288, 0.2911], ["O", 0.7754, 0.4838, 0.1797], ["O", 0.2486, 0.1806, 0.0676], ["O", 0.8139, 0.4617, 0.925], ["Ge", 0.8668, 0.7986, 0.8719], ["Ge", 0.4154, 0.6795, 0.2463], ["O", 0.7504, 0.8452, 0.8036], ["Sc", 0.9249, 0.3171, 0.3775], ["O", 0.6639, 0.2626, 0.1273], ["Ge", 0.0442, 0.6635, 0.7396], ["O", 0.7856, 0.6469, 0.5915], ["O", 0.4631, 0.6239, 0.6947], ["O", 0.5955, 0.875, 0.3135], ["O", 0.9097, 0.914, 0.9461], ["Sc", 0.893, 0.7999, 0.247], ["O", 0.6158, 0.8374, 0.9842], ["O", 0.3863, 0.3226, 0.1795], ["O", 0.0735, 0.2098, 0.9129], ["Ge", 0.7661, 0.7541, 0.4986], ["Ge", 0.5831, 0.3001, 0.7106], ["O", 0.8462, 0.694, 0.9584], ["O", 0.7765, 0.3208, 0.3278], ["Ge", 0.2231, 0.3677, 0.7542], ["O", 0.7723, 0.4692, 0.6895], ["O", 0.2901, 0.5721, 0.9928], ["O", 0.9922, 0.2837, 0.5217], ["O", 0.9876, 0.4324, 0.2751], ["Ge", 0.5348, 0.8035, 0.4183], ["Ge", 0.0183, 0.256, 0.7907], ["Sc", 0.6066, 0.8577, 0.1405], ["Ge", 0.8698, 0.5257, 0.5943], ["Ge", 0.4078, 0.7355, 0.7797], ["Ge", 0.2147, 0.2134, 0.936], ["O", 0.9005, 0.6575, 0.1918], ["O", 0.9997, 0.0326, 0.5288], ["O", 0.5397, 0.4341, 0.6614], ["O", 0.2901, 0.4794, 0.6982], ["Ge", 0.0904, 0.721, 0.3995], ["O", 0.1629, 0.3728, 0.1244], ["O", 0.5918, 0.1216, 0.4222], ["Ge", 0.2065, 0.6687, 0.9308], ["O", 0.9636, 0.7745, 0.7693], ["O", 0.0036, 0.5066, 0.0535], ["O", 0.0801, 0.7778, 0.2625], ["O", 0.1509, 0.9959, 0.3477], ["O", 0.9443, 0.9966, 0.1517], ["Ge", 0.1714, 0.7086, 0.1736], ["O", 0.0044, 0.6161, 0.4106], ["O", 0.0839, 0.3747, 0.7457], ["O", 0.2576, 0.3421, 0.8893], ["O", 0.4699, 0.2379, 0.7622], ["Sc", 0.4782, 0.9396, 0.635], ["O", 0.1826, 0.1364, 0.5022], ["O", 0.7636, 0.1043, 0.2543], ["Sc", 0.5085, 0.0266, 0.3368], ["O", 0.8137, 0.8735, 0.556], ["O", 0.5751, 0.4166, 0.2648], ["O", 0.5708, 0.0343, 0.1714], ["O", 0.1469, 0.7405, 0.0379], ["O", 0.6504, 0.2504, 0.6], ["O", 0.2884, 0.1219, 0.8564], ["O", 0.653, 0.656, 0.8047]]}, "structure_after_r2scan": {"lattice_angstrom": [[12.387, -0.12, 0.231], [-0.12, 12.374, 0.209], [0.231, 0.209, 12.116]], "sites_fractional": [["O", 0.3668, 0.793, 0.6378], ["O", 0.0428, 0.1462, 0.713], ["O", 0.523, 0.7293, 0.1695], ["O", 0.6139, 0.0302, 0.6287], ["Ge", 0.3466, 0.158, 0.742], ["Ge", 0.6874, 0.1274, 0.1332], ["Ge", 0.0574, 0.1676, 0.571], ["Ge", 0.2348, 0.1137, 0.375], ["O", 0.6599, 0.3181, 0.8262], ["O", 0.4603, 0.6827, 0.9062], ["O", 0.4741, 0.9195, 0.4728], ["Ge", 0.8479, 0.9688, 0.0426], ["O", 0.8084, 0.7252, 0.3637], ["O", 0.3856, 0.5405, 0.2629], ["Ge", 0.786, 0.3856, 0.8225], ["Sc", 0.6416, 0.5894, 0.6726], ["Ge", 0.4228, 0.5567, 0.9656], ["O", 0.8956, 0.96, 0.346], ["O", 0.9759, 0.5524, 0.6787], ["Ge", 0.0719, 0.4717, 0.1674], ["O", 0.365, 0.0841, 0.3438], ["Ge", 0.25, 0.2808, 0.1783], ["O", 0.194, 0.9127, 0.5845], ["Ge", 0.1042, 0.947, 0.4834], ["O", 0.3033, 0.7503, 0.2052], ["O", 0.5015, 0.5081, 0.0695], ["Ge", 0.4608, 0.4428, 0.1959], ["O", 0.9763, 0.1787, 0.3059], ["O", 0.0976, 0.6067, 0.8589], ["O", 0.264, 0.2539, 0.6769], ["O", 0.8555, 0.4646, 0.4725], ["O", 0.4436, 0.7051, 0.3906], ["O", 0.7999, 0.1132, 0.5034], ["Ge", 0.8636, 0.9926, 0.4838], ["O", 0.5197, 0.8321, 0.7656], ["O", 0.2222, 0.7383, 0.4425], ["O", 0.4439, 0.4576, 0.8673], ["O", 0.7608, 0.0762, 0.0173], ["O", 0.1528, 0.5759, 0.2201], ["Ge", 0.7029, 0.3669, 0.2239], ["Ge", 0.2392, 0.779, 0.5813], ["Ge", 0.6331, 0.7881, 0.8498], ["O", 0.2752, 0.7449, 0.8282], ["Sc", 0.8588, 0.5628, 0.0446], ["O", 0.7844, 0.8686, 0.1345], ["O", 0.876, 0.2794, 0.7999], ["O", 0.1519, 0.682, 0.6425], ["O", 0.3737, 0.0489, 0.6668], ["Ge", 0.6585, 0.13, 0.535], ["O", 0.6228, 0.742, 0.5177], ["Ge", 0.4257, 0.4869, 0.7295], ["Ge", 0.9073, 0.0765, 0.2499], ["Sc", 0.8786, 0.558, 0.3175], ["O", 0.0212, 0.8316, 0.4712], ["O", 0.2034, 0.2357, 0.3094], ["O", 0.7758, 0.4872, 0.186], ["O", 0.2406, 0.1775, 0.0827], ["O", 0.8063, 0.4603, 0.9328], ["Ge", 0.8706, 0.8031, 0.8588], ["Ge", 0.4161, 0.6797, 0.2513], ["O", 0.7547, 0.8449, 0.7899], ["Sc", 0.9192, 0.3109, 0.3814], ["O", 0.6736, 0.2678, 0.1226], ["Ge", 0.0452, 0.6598, 0.7373], ["O", 0.7885, 0.6482, 0.5896], ["O", 0.4655, 0.6208, 0.6923], ["O", 0.6028, 0.8787, 0.3118], ["O", 0.9136, 0.9211, 0.9266], ["Sc", 0.8989, 0.8037, 0.2364], ["O", 0.618, 0.8408, 0.9772], ["O", 0.3838, 0.3262, 0.1769], ["O", 0.0648, 0.203, 0.9278], ["Ge", 0.7656, 0.7568, 0.4948], ["Ge", 0.5828, 0.2977, 0.7125], ["O", 0.8494, 0.6977, 0.9514], ["O", 0.7712, 0.3133, 0.3328], ["Ge", 0.2202, 0.3615, 0.7568], ["O", 0.7693, 0.4684, 0.6945], ["O", 0.2826, 0.568, 0.9955], ["O", 0.9952, 0.2775, 0.5221], ["O", 0.9833, 0.4332, 0.28], ["Ge", 0.5357, 0.8055, 0.4197], ["Ge", 0.0116, 0.2511, 0.8029], ["Sc", 0.6122, 0.8612, 0.1365], ["Ge", 0.8703, 0.5267, 0.5949], ["Ge", 0.4097, 0.7327, 0.7737], ["Ge", 0.2063, 0.206, 0.9475], ["O", 0.9066, 0.6601, 0.1873], ["O", 0.9943, 0.03, 0.5363], ["O", 0.5414, 0.4325, 0.6632], ["O", 0.2909, 0.4746, 0.6976], ["Ge", 0.0858, 0.7232, 0.4047], ["O", 0.1603, 0.3722, 0.1278], ["O", 0.5922, 0.1323, 0.4135], ["Ge", 0.2025, 0.6654, 0.9299], ["O", 0.9712, 0.7767, 0.7557], ["O", 0.0048, 0.5065, 0.0523], ["O", 0.0814, 0.7795, 0.2629], ["O", 0.1513, 0.9973, 0.3538], ["O", 0.953, 0.0054, 0.1333], ["Ge", 0.1735, 0.7091, 0.1743], ["O", 0.9985, 0.6166, 0.4206], ["O", 0.0813, 0.3688, 0.7494], ["O", 0.2516, 0.3353, 0.895], ["O", 0.4651, 0.2355, 0.7649], ["Sc", 0.4806, 0.9447, 0.6357], ["O", 0.1825, 0.1261, 0.5149], ["O", 0.7702, 0.0996, 0.2437], ["Sc", 0.5128, 0.0312, 0.3326], ["O", 0.801, 0.8804, 0.5485], ["O", 0.5731, 0.409, 0.2687], ["O", 0.5772, 0.0378, 0.1635], ["O", 0.1474, 0.7425, 0.0367], ["O", 0.6543, 0.2565, 0.5971], ["O", 0.2803, 0.1156, 0.8674], ["O", 0.6523, 0.6544, 0.8061]]}, "run_times": ["r²SCAN and HSE06 on the channel's crystal in our DFT code (4 atoms): 11 s on 16 vCPUs (Intel Xeon).", "melt, quench and vibrations of the glass with PET-MAD, 6 runs (116 atoms): 2,376 to 3,223 s each on 4 vCPUs (AMD EPYC).", "r²SCAN relaxation of the glass in our DFT code, 6 runs (116 atoms): 226 to 711 s each on 16 vCPUs (AMD EPYC, Intel Xeon).", "levels of the glass in our DFT code, once with HSE06 and twice with dielectric-dependent PBE0, 6 runs (116 atoms): 438 to 780 s each on 16 vCPUs (AMD EPYC).", "melt and quench of the insulator on the channel with PET-MAD, 10 runs (293 atoms): 1,274 to 1,779 s each on 16 vCPUs (AMD EPYC).", "r²SCAN relaxation of the stack in our DFT code, 10 runs (383 atoms): 318 to 1,146 s each on 16 vCPUs (AMD EPYC)."]}